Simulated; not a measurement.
{"step": "AlH(N(CH3)2)2* → AlH(N(CH3)2)* + N(CH3)2*", "face": "Ni₂Al₃(10-11)", "about": "Part of a network of reactions for the thermal atomic layer deposition of Ni2Al3 on itself. The slab was cut from the crystal at rev-vdW-DF2's lattice (a = 4.023, c = 4.895 Å), and is 8.5 Å thick, with its lowest 56% of atoms held and Al outermost. In rev-vdW-DF2 it had the lowest surface energy of 27 endings of 9 low-index faces that aren't polar, each in its smallest cell, at chemical potentials midway between those of the film's equilibria with its two neighbouring solids. In rev-vdW-DF2's tests of this slab with Cl, CO and an adatom, a finer k-mesh than the energies' moved an energy of adsorption by up to 0.01 eV (0.9%), a wider cell (where the site was the same) by 0.01 eV (0.9%), and more held layers by 0.04 eV (2.9%), where the percentages are of those energies' mean size.", "method": "Plane-wave PAW DFT in our DFT code. rev-vdW-DF2 made the structures and vibrations, from starts that learned potentials proposed, and r²SCAN+rVV10, optB88-vdW and RPBE are single points on those structures. optB88-vdW is close kin to rev-vdW-DF2, so their agreement shows little, and RPBE has no dispersion, so it binds large fragments too weakly. A star marks what is adsorbed. Each fragment is alone in its cell on a clean face, where a film that grows is crowded and rough. Energies are electronic, with no zero-point energy unless they say so. The slab is Al60Ni30, with its lowest 50 atoms held, in a cell of 1.21 nm² by 25 Å, with a dipole correction. Its k-mesh is 2×2 shifted for structures and 3×3 for energies, which are extrapolated from a Gaussian smearing of 0.2 eV. Each energy had a search for lower electronic states. rev-vdW-DF2's also tested for a magnet, and the other methods have spin only where it found one. Wavenumbers are with the slab held still, so by the reduced mass the stretch of a bond to one of its atoms is too low, by up to about half where that atom is much the lighter. Reactants and products are each at their lowest found, and apart, from runs that aren't among those timed here. Free molecules and solids were relaxed in rev-vdW-DF2 too, in cells and meshes of their own, and each method has one cutoff for them and the slab. Atoms count as bonded within 1.22 times the sum of their covalent radii plus 0.1 Å, and hollows of different stacking aren't told apart.", "search": "The learned potential PET-MAD began 18 scans and 40 guesses with the bonds half made, and refined the lowest, which it also tried at 24 other places. Another learned potential climbed from 32 copies of the lowest tops. DFT tried 1 of the lowest paths, and a lower one may exist. Moves between sites and conformers are taken to be faster than the step. One calculator jumped between all these structures, which is the likely cause of any warning on its trajectory's energy.", "known_errors": ["Against 15 barriers of small molecules on Ru, Rh, Ir and NiAl, derived from measurements (three are those of functionals that match molecular beams, one of them RPBE), the mean absolute error was 0.41 eV (46% of the mean size) in rev-vdW-DF2, 0.50 (55%) in r²SCAN+rVV10, 0.35 (39%) in optB88-vdW and 0.16 (18%) in RPBE. On average rev-vdW-DF2 put the 7 from the gas 0.56 eV (77%) too low, the 5 splittings on the surface 0.29 eV (31%) too low and the 3 recombinations 0.28 eV (22%) too high. In rev-vdW-DF2, 29 differences between them of over 0.2 eV (0.87 on average) were 58% off, and 86% had the right sign. So rev-vdW-DF2 missed our pass mark (0.2 eV and 25%, with differences under 50% off and 85% right in sign). RPBE met it. Trends between faces are barely tested. No measured case had a halogen, a precursor or a large ligand, or was on Mo or a silicide.", "In all 26 whole reactions that were checked against tabulated enthalpies (of metal halides, carbonyls and RuO₄), all four methods put the way from the gaseous precursor to the film too far uphill, by a mean 1.6 to 1.9 eV a molecule (47% to 57% of the mean size). Their spread doesn't show this error, and how it's shared among the steps is unknown.", "A random 162 steps were searched again on PET-MAD alone, about three times as hard and from another seed. In rev-vdW-DF2 its top was over 0.1 eV lower (about 14% of a typical barrier) in 24, and that much higher in 11. Only 10 of the lower ones were converged saddles that lead to the products, and those were at most 0.5 eV lower.", "As a test of the program alone, VASP made r²SCAN+rVV10 single points on the same structures for 1099 steps of smaller fragments without spin. Its barriers differed from our DFT code's by a mean 0.004 eV (0.6% of their mean size), and by at most 0.03."], "outcome": "The top is a saddle that was converged on DFT's forces, with a negative curvature along its mode. DFT relaxations from its two sides gave the structures before and after it. Those could stop at 0.05 eV/Å, so either may be a shelf and no true minimum.", "top_above_the_reactants_eV": {"rev-vdW-DF2": 0.73, "r²SCAN+rVV10": 0.72, "optB88-vdW": 0.78, "RPBE": 0.69, "range": "0.09 eV, 12% of their mean size (0.06 eV without RPBE)"}, "top_above_the_free_molecule_eV": {"rev-vdW-DF2": -2.49, "r²SCAN+rVV10": -2.71, "optB88-vdW": -2.53, "RPBE": -1.15, "range": "1.56 eV, 70% of their mean size (0.22 eV without RPBE)", "signs": "agree"}, "reaction_energy_eV": {"rev-vdW-DF2": 0.15, "r²SCAN+rVV10": 0.12, "optB88-vdW": 0.22, "RPBE": -0.04, "range": "0.26 eV, 196% of their mean size (0.10 eV without RPBE)", "signs": "differ, but only by RPBE's"}, "rates": {"about": "By transition-state theory, at kT/h over the highest in free energy of the top and the two sides, with no tunnelling, diffusion or count of equivalent paths. Where two fragments meet, a constant is per site, and is to be multiplied by both coverages. The adsorbate's atoms vibrate harmonically on a rigid slab, with imaginary modes and those under 50 cm⁻¹ raised to that, which understates the entropy of what is loosely bound.", "°C": [200, 300, 400], "forward": {"rev-vdW-DF2_zero_point_change_to_the_top_eV": -0.07, "rev-vdW-DF2_prefactor_over_the_top_at_300_°C_per_s": "1.6e+13", "log10_rate_constant_per_s": {"rev-vdW-DF2": [6.1, 7.4, 8.3], "r²SCAN+rVV10": [6.1, 7.4, 8.3], "optB88-vdW": [5.5, 6.9, 7.9], "RPBE": [6.5, 7.8, 8.6], "range": [1.0, 0.9, 0.7], "range_without_RPBE": [0.6, 0.5, 0.4]}}, "backward": {"rev-vdW-DF2_zero_point_change_to_the_top_eV": -0.03, "rev-vdW-DF2_prefactor_over_the_top_at_300_°C_per_s": "5.0e+12", "log10_rate_constant_per_s": {"rev-vdW-DF2": [6.8, 7.9, 8.6], "r²SCAN+rVV10": [6.5, 7.6, 8.4], "optB88-vdW": [7.0, 8.0, 8.8], "RPBE": [5.2, 6.5, 7.5], "range": [1.8, 1.5, 1.3], "range_without_RPBE": [0.5, 0.4, 0.4]}}, "from_the_gas": {"about": "Of an ideal gas that is trapped at every collision, and then either leaves or takes this step, on 15 sites a nm².", "collisions_per_site_and_s_at_10_Pa": [7500.0, 6800.0, 6300.0], "log10_chance_per_collision": {"rev-vdW-DF2": [0.0, 0.0, 0.0], "r²SCAN+rVV10": [0.0, 0.0, 0.0], "optB88-vdW": [0.0, 0.0, 0.0], "RPBE": [0.0, 0.0, 0.0], "range": [0.0, 0.0, 0.0], "range_without_RPBE": [0.0, 0.0, 0.0]}}}, "in_rev-vdW-DF2": {"apart": {"AlH(N(CH3)2)2*": "Al to 3 Al; N to 1 Al (×2)", "AlH(N(CH3)2)*": "Al to 4 Al; N to 1 Al", "N(CH3)2*": "N to 2 Al"}, "along_the_path": {"before": {"eV_against_the_top_on_the_structures_mesh": -0.4, "parting_Al1–N6_Å": 2.09, "bonded": "Al to 4 Al; N to 1 Al (×2)"}, "top": {"eV_against_the_top_on_the_structures_mesh": 0.0, "parting_Al1–N6_Å": 2.89, "bonded": "Al to 4 Al; N to 1 Al (×2)"}, "after": {"eV_against_the_top_on_the_structures_mesh": -0.41, "parting_Al1–N6_Å": 3.48, "bonded": "Al to 4 Al; N to 2 Al; N to 1 Al"}}, "at_the_top": {"bonds_to_the_slab_Å": {"Al1–Al(s)": [2.69, 2.73, 2.76, 2.78], "N6–Al(s)": [1.9], "N15–Al(s)": [1.97]}, "own_bonds_Å": {"C2–N6": 1.46, "N6–C7": 1.46, "Al1–N15": 2.01, "C11–N15": 1.48, "N15–C16": 1.48, "Al1–H20": 1.6}, "bader_charge_e": -1.23, "bader_charges_e": {"Al1": 1.23, "C2": 0.31, "N6": -1.39, "C7": 0.33, "C11": 0.29, "N15": -1.52, "C16": 0.29}, "work_function_eV": {"clean": 3.87, "with_it": 3.63}, "largest_move_of_a_slab_atom_Å": 0.47, "wavenumbers_cm-1": "104i 86 97 113 116 150 155 191 201 215 239 240 244 263 275 282 295 321 378 447 484 487 682 897 924 1018 1030 1060 1073 1099 1109 1122 1131 1205 1209 1375 1376 1390 1396 1404 1413 1414 1431 1431 1434 1449 1452 1797 2843 2853 2876 2881 2891 2898 2906 2935 2938 2943 2980 2984", "structure_Å": "Al1 0.00 0.00 2.03; C2 0.12 -3.19 2.79; H3 -0.04 -4.25 3.09; H4 0.22 -2.60 3.72; H5 1.07 -3.13 2.25; N6 -0.99 -2.71 1.97; C7 -2.22 -2.76 2.74; H8 -2.50 -3.80 3.01; H9 -2.12 -2.17 3.68; H10 -3.06 -2.32 2.18; C11 0.25 2.76 2.87; H12 0.06 2.45 3.92; H13 0.80 3.72 2.89; H14 -0.72 2.92 2.38; N15 1.02 1.72 2.17; C16 2.30 1.53 2.88; H17 2.11 1.23 3.93; H18 2.90 0.74 2.40; H19 2.89 2.47 2.90; H20 -0.26 -0.37 3.56; Al(s) -1.65 0.87 0.09; Al(s) 1.59 -1.01 0.05; Al(s) 1.06 1.78 0.20; Al(s) -1.00 -1.89 0.25"}}, "notes": ["No barrier was sought between the gas and its adsorbed state."], "run_times": ["a search for a fragment's poses with the learned potential PET-MAD (110 atoms): 743 s on 16 vCPUs (AMD EPYC).", "a search for a step's saddles with the learned potential PET-MAD (110 atoms): 1,257 s on 16 vCPUs (AMD EPYC).", "rev-vdW-DF2 search for a saddle and its ends in our DFT code, with the learned potential PET-MAD choosing the steps (110 atoms): 879 s on 16 vCPUs (Intel Xeon).", "rev-vdW-DF2 relaxation of a slab in our DFT code (90 atoms): 31 s on 16 vCPUs (AMD EPYC).", "rev-vdW-DF2 single point on a slab in our DFT code, with a search for lower electronic states, 3 runs (90 to 110 atoms): 43 to 761 s each on 16 vCPUs (Intel Xeon).", "r²SCAN+rVV10 single point on a slab in our DFT code, with a search for lower electronic states, 2 runs (90 to 110 atoms): 132 to 135 s each on 16 vCPUs (AMD EPYC).", "optB88-vdW single point on a slab in our DFT code, with a search for lower electronic states, 2 runs (90 to 110 atoms): 32 to 52 s each on 16 vCPUs (AMD EPYC).", "RPBE single point on a slab in our DFT code, with a search for lower electronic states, 2 runs (90 to 110 atoms): 42 to 76 s each on 16 vCPUs (AMD EPYC, Intel Xeon).", "searches for saddles and their ends with a learned potential, and not DFT (110 atoms): 28 s on one shared H100.", "rev-vdW-DF2 force constants of an adsorbate by finite differences in our DFT code, 4 runs (110 atoms): 439 to 981 s each on 16 vCPUs (AMD EPYC, Intel Xeon)."]}